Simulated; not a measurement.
{"formula": "ZrSiS", "space_group": "P4/nmm", "property": "the elastic constants, and the bulk, shear and Young's moduli", "method": {"name": "small strains, starting from the crystal as relaxed in rev-vdW-DF2", "program": "VASP 6.6.1", "run_in": "rev-vdW-DF2", "as_run": ["VASP strained the relaxed crystal, in rev-vdW-DF2."], "in_general": "The cell is strained slightly along each independent direction, its atoms are relaxed, and the elastic constants are read from the stresses, in the ground state's own method and magnetic order. The moduli are Hill's means for a dense polycrystal at 0 K. They say how a perfect crystal gives at first, and nothing of when it yields or breaks. Our DFT code, VASP or ABINIT gives the forces and stresses, and our own scripts fit the constants to them. Outside our DFT code they also relax the atoms, and they correct VASP's stress for its cutoff."}, "notes": ["VASP strained the relaxed crystal, in rev-vdW-DF2."], "structure": {"origin_choice": 2, "cell": {"a": 3.55, "c": 8.073}, "sites": [["Zr", "2c", 0.25, 0.25, 0.2704], ["Si", "2a", 0.75, 0.25, 0], ["S", "2c", 0.25, 0.25, 0.621]], "relaxed_in": "rev-vdW-DF2", "starting_structure": "a measured one from the Crystallography Open Database"}, "values": {"bulk_modulus_in_GPa": 134, "shear_modulus_in_GPa": 94, "Young's_modulus_in_GPa": 228}, "notes_on_the_results": {"notes": ["Elastic constants in GPa (atoms relaxed under strains of about 2%, x along a and y in the plane of a and b): C₁₁ = 261, C₁₂ = 75.0, C₁₃ = 78.7, C₃₃ = 223, C₄₄ = 87.9, C₆₆ = 130.", "A polycrystal, by Hill's mean: bulk modulus 134 GPa, shear modulus 93.9 GPa, Young's modulus 228 GPa, Poisson's ratio 0.22."]}, "run_times": {"this_calculation": ["The learned potential PET-OMat, finite-difference Hessian to precondition DFT's relaxation, 4 runs (6 atoms): 11 s each on 4 vCPUs (AMD EPYC), summing to 44 s.", "VASP, rev-vdW-DF2 relaxation in a fixed cell for the elastic constants, 4 runs (6 atoms, 3,249 k-points, 3 steps): 7.9 to 25 min each on 16 vCPUs, summing to 55 min.", "Together these used 15 vCPU-hours."]}}